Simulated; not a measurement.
{"formula": "Tl2PbCeSe4", "space_group": "P2/m", "property": "orbital make-up of the electronic states", "method": {"name": "r²SCAN+rVV10, with Löwdin's projections of the states", "program": "our DFT code", "known_error": "In our tests on 61 crystals, our DFT code and VASP agreed within 0.05 eV on a centre and 1 point on a share nine times in ten, but another choice of orbitals often changes a share by 10 to 60% of itself, and typically moves a centre by 0.1 eV, or by 0.3 for an early metal's d and 0.7 for a metal's p."}, "notes": ["Our DFT code projects the states on free atoms' orbitals, made orthogonal by Löwdin's method, and our own script averages over energy, so counts and shares are approximate.", "A shell's centre is the mean energy of the middle 80% of its filled states, over all its element's atoms, and its marks are the means around their 10% and 90% points. Its count includes its share of the bonds, so a formally empty shell has one too.", "Energies are from the valence-band top, and states are counted down to −12 eV, or −17 for Tl 6s, Tl 6p, Pb 6s, Pb 6p, Ce 5d and Se 4p. A shell may have gaps between its marks, so its centre is a mean and needn't be a level. Weight in a distant band can pull a mark far out, and the centre too.", "The shares of the highest filled and the lowest empty state are means over any states that are degenerate with them. Those within 0.3 eV can differ, since a flatter band nearby can outweigh that state.", "The rest of the states lies in shells that aren't named, such as most elements' outer s, or in no orbital, as between the atoms. Most metals' empty p shells aren't projected on, so their neighbours' counts and shares take in part of that weight.", "The d shell of Ce is wide enough to take in part of the neighbours' states, so its weight in the filled states can be too high.", "The remaining notes are on the crystal's structure and ground state.", "r²SCAN leaves the 4f electron of trivalent Ce at the Fermi level, which can make an insulator a metal. A partly filled 4f shell has several states in r²SCAN, and a calculation can end in one that is up to 0.1 eV per atom above the lowest.", "The ground state's two gaps alone don't show whether spin–orbit coupling has inverted the bands.", "Without spin–orbit coupling, the gap in r²SCAN+rVV10 of a compound of Pb, Bi or Po can be far wider than the real one, as it is in PbTe and Bi₂Te₃."], "caution": "The crystal's structure or ground state is in some doubt; see the notes after the results.", "values": {"filled_shells": {"Tl 6s": {"electrons_per_atom": 1.9, "centre_eV": -4.69, "lower_mark_eV": -5.9, "upper_mark_eV": -1.0}, "Tl 6p": {"electrons_per_atom": 1.0, "centre_eV": null, "lower_mark_eV": null, "upper_mark_eV": -1.5}, "Pb 6s": {"electrons_per_atom": 1.9, "centre_eV": -7.12, "lower_mark_eV": -9.3, "upper_mark_eV": -1.1}, "Pb 6p": {"electrons_per_atom": 1.6, "centre_eV": null, "lower_mark_eV": null, "upper_mark_eV": -1.7}, "Ce 5d": {"electrons_per_atom": 2.1, "centre_eV": null, "lower_mark_eV": null, "upper_mark_eV": -1.0}, "Ce 4f": {"electrons_per_atom": 1.0, "centre_eV": -1.27, "lower_mark_eV": -2.3, "upper_mark_eV": -0.5}, "Se 4p": {"electrons_per_atom": 4.5, "centre_eV": -2.25, "lower_mark_eV": -4.3, "upper_mark_eV": -1.0}}, "shares_within_0.3_eV_of_the_valence_band_top_percent": {"Se 4p": 47, "Ce 4f": 16, "Tl 6s": 16, "Pb 6s": 8, "Ce 5d": 7, "Pb 6p": 2, "Tl 6p": 1, "the rest": 2}, "shares_within_0.3_eV_of_the_conduction_band_bottom_percent": {"Ce 4f": 97, "Se 4p": 2, "Ce 5d": 1, "Tl 6p": 1}, "shares_of_the_highest_filled_state_percent": {"Se 4p": 45, "Ce 5d": 21, "Tl 6s": 20, "Pb 6s": 13, "the rest": 1}, "shares_of_the_lowest_empty_state_percent": {"Ce 4f": 98, "Tl 6p": 1}}, "structure": {"cell": {"a": 7.462, "b": 4.296, "c": 7.894, "beta": 107.97}, "sites": [["Tl", "1a", 0, 0, 0], ["Tl", "1e", 0.5, 0.5, 0], ["Pb", "1f", 0, 0.5, 0.5], ["Ce", "1g", 0.5, 0, 0.5], ["Se", "2m", 0.2607, 0, 0.7163], ["Se", "2n", 0.2785, 0.5, 0.2886]], "relaxed_in": "r²SCAN+rVV10", "starting_structure": "a calculated one from the Alexandria database"}, "ground_state": {"method": "r²SCAN+rVV10", "program": "our DFT code", "energy_above_hull_meV_per_atom": 14, "magnetic_order": "none"}, "notes_on_the_results": {"notes": ["Part of Tl 6p lies far down, among the s bands, which pull its lower mark down to −12.5 eV, and can pull its centre too, which comes out at −4.26 eV, so neither is given as a value.", "Part of Pb 6p lies far down, among the s bands, which pull its lower mark down to −11.7 eV, and can pull its centre too, which comes out at −3.73 eV, so neither is given as a value.", "Part of Ce 5d lies far down, among the s bands, which pull its lower mark down to −11.9 eV, and can pull its centre too, which comes out at −3.52 eV, so neither is given as a value.", "These states are calculated without spin–orbit coupling, which would split Ce 4f, Pb 6p, Se 4p and Tl 6p, and could mix or swap the make-up of the band edges.", "The remaining notes are on the crystal's structure and ground state.", "Its Ce comes out tetravalent, with no moment, which is doubtful in a compound without N, O, F or Cl: in our tests Ce was trivalent in all 30 such compounds that had a gap and a measured structure, though most of their formulas ask for that. So the real crystal, if it exists, may have moments on Ce, and then a narrower gap or none, whatever the method's usual error."]}, "run_times": {"this_property": ["Our DFT code, r²SCAN+rVV10 single point with density of states (8 atoms, 112 k-points, 832-point k-mesh for the density of states): 80 s on 16 vCPUs (Intel Xeon)."]}}